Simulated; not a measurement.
{"material": "amorphous SiO₂/largely crystalline HfO₂ with an oxide layer of 50% Ga and 50% Sc", "family": "dipole layers between amorphous silica and largely crystalline hafnia", "design": {"dopant": "Ga", "codopant": "Sc", "share": 50}, "added_cations_1e14_per_cm2": {"Ga": 3.63, "Sc": 3.63}, "method": "Learned potentials made this structure. NEP89 quenched the two films, and PET-MAD relaxed them, and then, with every mass set to 25 u, melted the middle of the stack at 5000 K, held it at 3200 K for 4.5 ps, cooled it to 1400 K in 9 ps and then to 100 K, and relaxed it. r²SCAN at 500 eV (PAW, Γ point, dipole correction) then relaxed it for up to 12 steps, towards 0.12 eV/Å. Atoms tagged 0 stayed where the potentials put them, and those tagged 2 moved as one body. The undoped stacks' and crystalline oxides' values were calculated beforehand in the DFT code, with the same PAW files. A threshold shift is the vacuum step of a blank, which is the same stack with a layer of HfO₂, less this stack's.", "check_against_measurements": "This method missed its check: for six elements, differences between mean shifts were 0.32 V off, where 0.25 was allowed and predicting no change gives 0.44. That supports a large change's direction, and not its size. The other quantities are unchecked. No measured shift was compared for Ga. Measured with Sc alone, in other stacks: −0.05 V for a whole film of its oxide, with fixed charge taken out (Adachi et al., ECS Transactions 11(4), 157, 2007).", "limits": "There is no silicon channel, gate metal or fixed charge, and the layer was put at the interface by hand. The potentials have no explicit long-range electrostatics. PET-MAD's energies favour large dipoles more than r²SCAN's do, so it probably exaggerates differences between layers. The slab's free faces can set its gap. The melt's height is fixed by an assumed volume for each oxide, which the added thickness mostly repeats.", "note": "This is one small glass. Its step scatters from glass to glass by 0.6 to 1.2 V, depending on the layer, so only the mean of many is a prediction. A state's shares are as the DFT code divides it among the atoms, and another division would give other shares.", "zero_of_the_shifts": "The blank only adds HfO₂ to HfO₂, which should shift nothing, yet its vacuum step lies 0.26 ± 0.05 V from that of the stack with no layer, for an unknown cause. So the zero of these shifts is unsure by about that much, and those from the blank were mostly more negative than the measured ones. This layer's mean shift is negative from the blank and positive from the stack with no layer, so the calculation doesn't show which way it moves a threshold.", "threshold_shift_of_all_cells_V": {"mean": -0.052, "standard_error": 0.061, "cells": 126, "mean_from_the_stack_with_no_layer": 0.207}, "r2SCAN": {"vacuum_step_hafnia_less_silica_eV": -0.715, "slab_gap_eV": 4.271, "highest_filled_state_shares": {"O": 0.94, "Si": 0.0, "Hf": 0.01, "Ga": 0.02, "Sc": 0.02}, "lowest_empty_state_shares": {"O": 0.48, "Si": 0.03, "Hf": 0.37, "Ga": 0.07, "Sc": 0.06}, "threshold_shift_V": -0.925, "largest_force_left_eV_per_angstrom": 0.063, "dopants": {"Ga": {"effective_coordination_number": 4.04, "oxygen_bond_angstrom": 1.861, "share_of_its_oxygens_on_Si": 0.33, "share_of_its_oxygens_on_Hf": 0.4}, "Sc": {"effective_coordination_number": 5.13, "oxygen_bond_angstrom": 2.078, "share_of_its_oxygens_on_Si": 0.42, "share_of_its_oxygens_on_Hf": 0.42}}, "Si_O_Si_bridges": 42, "oxygens_on_one_Si": 12, "O_O_bonds": 0}, "HSE06_on_that_structure": {"vacuum_step_hafnia_less_silica_eV": -0.78, "slab_gap_eV": 5.382}, "structure_from_the_learned_potentials": {"cell_angstrom": [10.5, 10.5, 29.0], "elements": "O O Si O Si O Si O O O O Si O Si O O Si O O O O O O Si O O O O Si O O O Si Si Si O O Si O O Si O Si O O Si Si O O Si O Si Si O Si Si O O O O O O O O O O O Si O O Si Si O O Hf Hf O O O Hf Hf O O O O Hf Hf O Hf O Hf Hf O O O O O O O Hf Hf O O O O O O O O O Hf Hf O O O Hf Hf O O Hf O Hf O O O O Hf O Hf Hf O Hf Hf O O O O O Hf O Hf O O O Ga Sc O O Ga O O O Sc Sc O O Ga O O Sc Ga O O O", "tags": "00001100111011010101000000110000100001011011001110101111010001100100101011122122111212212221211121221111211112211212122221222111222112221212122111111111111111111111", "positions_angstrom": [[2.664, 7.051, 7.645], [5.564, 3.476, 8.117], [6.219, 0.589, 7.146], [2.446, 10.055, 9.056], [5.79, 2.821, 11.566], [8.372, 0.066, 10.635], [6.163, 3.412, 6.616], [1.375, 8.033, 5.612], [9.325, 7.666, 14.512], [6.724, 6.866, 10.238], [10.408, 6.771, 12.318], [8.824, 4.387, 7.434], [9.816, 2.423, 14.988], [0.054, 2.261, 13.563], [7.292, 1.156, 8.259], [0.954, 5.26, 10.62], [5.41, 6.345, 6.123], [4.192, 7.389, 9.811], [6.736, 7.254, 5.813], [0.312, 10.286, 10.331], [0.376, 8.959, 7.864], [8.032, 5.595, 8.114], [9.531, 3.603, 8.674], [0.558, 3.048, 8.696], [3.46, 4.846, 8.695], [6.916, 9.828, 6.412], [8.586, 7.597, 17.793], [6.26, 1.517, 10.765], [0.179, 8.973, 6.265], [4.008, 6.889, 5.428], [3.392, 2.081, 8.717], [5.607, 4.732, 5.799], [1.084, 3.846, 11.43], [7.649, 8.38, 6.604], [3.836, 6.4, 8.572], [9.908, 4.815, 6.293], [5.872, 1.86, 6.149], [10.448, 7.994, 13.397], [5.21, 6.528, 7.721], [1.206, 7.863, 10.138], [9.739, 10.478, 11.522], [7.77, 8.082, 8.214], [5.551, 8.077, 10.475], [9.347, 6.812, 9.958], [9.162, 8.438, 5.966], [3.307, 0.58, 8.094], [7.977, 6.807, 9.158], [9.843, 9.248, 12.543], [0.894, 2.776, 10.218], [0.934, 4.253, 6.188], [5.014, 2.588, 12.987], [4.21, 3.451, 8.98], [7.029, 0.425, 9.848], [6.098, 9.523, 9.962], [1.054, 9.277, 9.32], [4.261, 9.746, 15.813], [0.987, 2.714, 5.566], [4.817, 3.638, 10.52], [1.383, 4.032, 7.717], [1.86, 5.415, 5.555], [4.829, 0.07, 7.842], [6.943, 3.941, 11.99], [9.864, 1.276, 12.463], [2.594, 0.757, 6.639], [7.766, 3.491, 6.634], [1.517, 1.781, 14.013], [0.278, 0.039, 5.759], [2.464, 6.873, 6.025], [5.255, 7.828, 12.042], [0.528, 1.597, 7.948], [0.245, 6.701, 10.76], [1.073, 1.298, 6.418], [2.088, 5.119, 17.749], [4.773, 5.479, 17.902], [8.54, 3.07, 16.307], [2.461, 8.774, 23.151], [0.99, 8.777, 21.757], [4.433, 8.834, 14.53], [8.961, 8.785, 21.55], [2.463, 1.772, 23.15], [9.047, 8.632, 19.481], [10.168, 10.463, 19.895], [7.209, 4.943, 18.826], [1.315, 0.025, 23.571], [9.603, 4.767, 17.505], [2.462, 5.27, 23.148], [10.378, 3.523, 22.035], [7.264, 2.357, 14.704], [7.715, 5.275, 23.135], [3.76, 7.022, 23.521], [5.125, 7.024, 22.045], [3.347, 1.743, 19.387], [3.759, 0.023, 23.526], [3.649, 6.362, 15.458], [7.375, 2.12, 18.057], [4.834, 6.925, 19.974], [8.962, 1.774, 21.553], [3.838, 5.607, 12.77], [0.994, 5.272, 21.752], [5.123, 0.024, 22.048], [8.982, 5.482, 19.457], [8.561, 4.756, 15.107], [4.734, 1.836, 17.893], [7.863, 10.304, 19.036], [3.707, 8.778, 21.565], [6.012, 3.805, 16.232], [10.283, 7.023, 19.904], [2.183, 3.467, 19.693], [4.737, 3.597, 19.909], [6.237, 8.775, 21.752], [5.126, 3.523, 22.044], [0.85, 3.582, 18.172], [6.76, 6.594, 16.452], [6.239, 1.772, 21.758], [0.052, 3.677, 12.691], [10.38, 7.024, 22.034], [3.721, 8.876, 19.342], [9.012, 7.027, 23.503], [6.569, 0.022, 23.57], [7.714, 8.775, 23.137], [8.965, 5.276, 21.55], [6.369, 6.896, 18.448], [1.315, 3.524, 23.572], [9.01, 0.027, 23.513], [3.711, 1.771, 21.564], [4.984, 0.209, 19.912], [9.017, 6.551, 16.089], [0.476, 6.962, 16.439], [7.717, 1.773, 23.141], [10.377, 0.027, 22.038], [3.759, 3.52, 23.521], [6.103, 0.287, 18.197], [9.018, 1.522, 19.354], [6.239, 5.275, 21.75], [6.57, 3.528, 23.566], [1.317, 7.021, 23.566], [2.574, 7.264, 18.92], [9.01, 3.526, 23.506], [2.318, 6.981, 16.887], [3.711, 5.27, 21.564], [3.432, 5.317, 19.432], [0.993, 1.775, 21.756], [6.571, 7.026, 23.564], [2.527, 10.461, 19.343], [3.541, 3.834, 13.321], [3.405, 7.466, 13.659], [9.931, 3.552, 19.851], [7.666, 7.174, 20.003], [5.357, 5.568, 15.792], [6.116, 5.428, 14.012], [2.054, 2.205, 17.377], [9.89, 2.11, 17.663], [5.841, 3.602, 18.22], [5.301, 2.08, 15.229], [5.577, 8.787, 18.364], [5.74, 10.433, 16.243], [7.336, 4.037, 13.878], [3.588, 3.35, 15.078], [1.512, 8.089, 13.835], [5.667, 5.825, 12.146], [2.364, 1.985, 15.593], [2.516, 3.445, 11.943], [3.372, 8.946, 16.978], [3.637, 0.693, 15.375]]}, "structure_after_r2SCAN": {"cell_angstrom": [10.5, 10.5, 29.0], "elements": "O O Si O Si O Si O O O O Si O Si O O Si O O O O O O Si O O O O Si O O O Si Si Si O O Si O O Si O Si O O Si Si O O Si O Si Si O Si Si O O O O O O O O O O O Si O O Si Si O O Hf Hf O O O Hf Hf O O O O Hf Hf O Hf O Hf Hf O O O O O O O Hf Hf O O O O O O O O O Hf Hf O O O Hf Hf O O Hf O Hf O O O O Hf O Hf Hf O Hf Hf O O O O O Hf O Hf O O O Ga Sc O O Ga O O O Sc Sc O O Ga O O Sc Ga O O O", "tags": "00001100111011010101000000110000100001011011001110101111010001100100101011122122111212212221211121221111211112211212122221222111222112221212122111111111111111111111", "positions_angstrom": [[2.664, 7.051, 7.645], [5.564, 3.476, 8.117], [6.219, 0.589, 7.146], [2.446, 10.055, 9.056], [5.848, 2.921, 11.55], [8.332, 0.038, 10.627], [6.163, 3.412, 6.616], [1.375, 8.033, 5.612], [9.429, 7.882, 14.398], [6.698, 6.916, 10.196], [10.544, 6.793, 12.324], [8.824, 4.387, 7.434], [9.859, 2.537, 14.859], [0.069, 2.312, 13.437], [7.292, 1.156, 8.259], [0.935, 5.299, 10.505], [5.41, 6.345, 6.123], [4.187, 7.421, 9.785], [6.736, 7.254, 5.813], [0.269, 10.405, 10.199], [0.376, 8.959, 7.864], [8.032, 5.595, 8.114], [9.531, 3.603, 8.674], [0.558, 3.048, 8.696], [3.46, 4.846, 8.695], [6.916, 9.828, 6.412], [8.706, 7.817, 17.698], [6.293, 1.584, 10.774], [0.179, 8.973, 6.265], [4.008, 6.889, 5.428], [3.392, 2.081, 8.717], [5.607, 4.732, 5.799], [1.122, 3.915, 11.354], [7.649, 8.38, 6.604], [3.836, 6.4, 8.572], [9.908, 4.815, 6.293], [5.872, 1.86, 6.149], [10.588, 8.103, 13.307], [5.21, 6.528, 7.721], [1.183, 7.929, 10.139], [9.742, 10.54, 11.431], [7.77, 8.082, 8.214], [5.537, 8.153, 10.418], [9.318, 6.842, 10.009], [9.162, 8.438, 5.966], [3.307, 0.58, 8.094], [7.98, 6.813, 9.158], [9.988, 9.287, 12.374], [0.939, 2.785, 10.201], [0.934, 4.253, 6.188], [5.06, 2.782, 12.968], [4.21, 3.451, 8.98], [7.019, 0.474, 9.844], [6.062, 9.595, 9.91], [1.036, 9.322, 9.303], [4.377, 10.034, 15.636], [0.987, 2.714, 5.566], [4.859, 3.697, 10.491], [1.383, 4.032, 7.717], [1.86, 5.415, 5.555], [4.829, 0.07, 7.842], [7.004, 4.048, 11.923], [9.816, 1.338, 12.373], [2.594, 0.757, 6.639], [7.766, 3.491, 6.634], [1.518, 1.785, 13.876], [0.278, 0.039, 5.759], [2.464, 6.873, 6.025], [5.257, 7.942, 11.98], [0.528, 1.597, 7.948], [0.255, 6.739, 10.747], [1.073, 1.298, 6.418], [2.235, 5.489, 17.578], [4.911, 5.908, 17.739], [8.692, 3.333, 16.173], [2.602, 9.206, 22.953], [1.131, 9.209, 21.56], [4.535, 9.133, 14.348], [9.102, 9.217, 21.353], [2.604, 2.204, 22.953], [9.171, 9.028, 19.304], [10.294, 10.879, 19.716], [7.354, 5.346, 18.666], [1.456, 0.458, 23.374], [9.751, 5.096, 17.308], [2.603, 5.702, 22.951], [10.519, 3.956, 21.838], [7.284, 2.631, 14.713], [7.856, 5.708, 22.937], [3.901, 7.455, 23.323], [5.266, 7.457, 21.848], [3.51, 2.14, 19.167], [3.9, 0.456, 23.328], [3.752, 6.682, 15.29], [7.515, 2.529, 17.873], [4.969, 7.345, 19.788], [9.102, 2.207, 21.355], [3.872, 5.77, 12.656], [1.134, 5.705, 21.554], [5.264, 0.456, 21.85], [9.134, 5.911, 19.258], [8.662, 4.991, 14.959], [4.892, 2.234, 17.619], [8.044, 10.691, 18.741], [3.848, 9.21, 21.367], [5.968, 4.218, 16.045], [10.431, 7.452, 19.721], [2.334, 3.853, 19.523], [4.878, 3.996, 19.7], [6.378, 9.208, 21.554], [5.267, 3.956, 21.847], [1.01, 3.953, 18.014], [6.891, 6.964, 16.266], [6.38, 2.205, 21.561], [0.081, 3.732, 12.589], [10.521, 7.457, 21.836], [3.86, 9.248, 19.137], [9.153, 7.46, 23.306], [6.71, 0.455, 23.372], [7.855, 9.208, 22.939], [9.106, 5.709, 21.352], [6.514, 7.29, 18.285], [1.456, 3.957, 23.374], [9.151, 0.46, 23.316], [3.852, 2.204, 21.367], [5.148, 0.655, 19.697], [9.114, 6.792, 15.971], [0.562, 7.322, 16.346], [7.858, 2.206, 22.943], [10.518, 0.46, 21.84], [3.9, 3.952, 23.323], [6.25, 0.665, 17.99], [9.149, 1.92, 19.185], [6.38, 5.708, 21.553], [6.711, 3.96, 23.368], [1.458, 7.454, 23.369], [2.695, 7.644, 18.752], [9.151, 3.958, 23.308], [2.413, 7.337, 16.714], [3.852, 5.703, 21.367], [3.566, 5.722, 19.252], [1.134, 2.208, 21.558], [6.712, 7.459, 23.367], [2.702, 10.859, 19.142], [3.568, 4.029, 13.23], [3.555, 7.706, 13.486], [10.085, 3.977, 19.665], [7.788, 7.601, 19.869], [5.463, 5.975, 15.616], [6.226, 5.72, 13.844], [2.172, 2.527, 17.242], [10.059, 2.459, 17.524], [5.98, 4.03, 18.031], [5.293, 2.402, 15.256], [5.732, 9.182, 18.194], [5.836, 10.752, 16.062], [7.368, 4.262, 13.814], [3.504, 3.579, 14.971], [1.642, 8.253, 13.734], [5.684, 5.903, 11.994], [2.342, 2.168, 15.443], [2.571, 3.584, 11.851], [3.524, 9.24, 16.824], [3.686, 0.956, 15.273]]}, "run_times": ["melt and quench of 2 cells with the learned potential PET-MAD, 64 runs (164 atoms): 2,582 to 6,351 s each on 4 vCPUs (AMD EPYC, Intel Xeon).", "r²SCAN relaxation, 127 runs (164 atoms): 113 to 1,102 s each on 16 vCPUs (AMD EPYC, Intel Xeon).", "HSE06 single point, 4 runs (164 atoms): 692 to 893 s each on 16 vCPUs (AMD EPYC, Intel Xeon)."]}